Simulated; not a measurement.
{"formula": "GaAs", "space_group": "P6_3mc", "property": "effective masses", "method": {"name": "r²SCAN without spin–orbit coupling or phonons, as the bare bands' conductivity masses, averaged over each edge's carriers at 300 K", "program": "The DFT code and BoltzTraP2 26.3.1", "known_error": "In our tests against HSE06 with spin–orbit coupling, r²SCAN's mean masses were 8% off for the electrons of 12 semiconductors and 13% off for the holes of nine, which were mostly too light."}, "notes": ["A carrier's mass is the harmonic mean over directions.", "The distance to the next band is the least at one k-point, among the states within 0.1 eV of the edge.", "Spin–orbit coupling splits a degenerate valence top, and can make the holes' density-of-states mass lighter."], "structure": {"cell": {"a": 3.994, "c": 6.587}, "sites": [["Ga", "2b", "1/3", "2/3", 0], ["As", "2b", "1/3", "2/3", 0.3739]], "relaxed_in": "r²SCAN", "starting_structure": "a calculated one from the Open Quantum Materials Database"}, "values": {"electron_mass_mₑ": 0.065, "electron_masses_by_direction_mₑ": {"in the ab plane": 0.068, "along c": 0.059}, "electron_density_of_states_mass_mₑ": 0.062, "effective_density_of_conduction_states_at_300_K_per_cm3": 3.9e+17, "conduction_bottom_at": "Γ", "distance_to_the_next_conduction_band_eV": 0.04, "hole_mass_mₑ": 0.55, "hole_masses_by_direction_mₑ": {"in the ab plane": 0.47, "along c": 0.8}, "hole_density_of_states_mass_mₑ": 0.87, "effective_density_of_valence_states_at_300_K_per_cm3": 2e+19, "valence_top_at": "Γ", "distance_to_the_next_valence_band_eV": 0.0}, "measured": ["Measured on GaAs (phase not stated): electron mass 0.067 m_e (isotropic).", "Measured on GaAs (F-43m): electron mass 0.067 m_e (bulk).", "Measured on GaAs (F-43m): electron mass 0.07 m_e (300 K).", "Measured on GaAs (zincblende, F-43m): electron mass 0.068 m_e.", "Measured on GaAs (phase not stated): electron mass 0.067 m_e (Γ minimum).", "Measured on GaAs (zinc blende, F-43m): electron mass 0.067 m_e (literature value).", "Measured on GaAs (F-43m): hole mass 0.48 m_e.", "Measured on GaAs (F-43m): hole mass 0.5 m_e (averaged).", "Measured on GaAs (F-43m): hole mass 0.47 m_e.", "Measured on GaAs (zincblende, F-43m): hole mass 0.45 m_e.", "Measured on GaAs (zincblende, F-43m): hole mass 0.47 m_e (300 K).", "Measured on GaAs (F-43m): hole mass 0.45 m_e (valence band mass).", "Measured on GaAs (zinc blende, F-43m): hole mass 0.5 m_e."], "ground_state": {"method": "r²SCAN", "program": "dft", "energy_above_hull_meV_per_atom": 11, "magnetic_order": "none"}, "notes_on_the_results": {"notes": ["Two bands meet at the valence top.", "The remaining notes are on the crystal's structure and ground state.", "The crystal lies 11 meV per atom above another structure of this formula, a measured one (COD 9008845) in space group F-43m.", "At its size, the gap in r²SCAN is typically 20 to 40% too narrow, by our tests, and can be under half the real one."]}, "run_times": {"this_property": ["r²SCAN single point with band energies, 6 runs (4 atoms, 320 k-points): from 8 s (bands at 64 k-points) to 31 s (bands at 320 k-points) on 4 vCPUs, summing to 1.7 min.", "BoltzTraP2, band interpolation and Boltzmann transport (4 atoms, 5 bands, 252 irreducible k-points): 33 s on 4 vCPUs (AMD EPYC).", "Together these used 9.1 vCPU-minutes."]}}